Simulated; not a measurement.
{"formula": "Ni8Pd", "space_group": "I4/mmm", "property": "plasma frequency and Fermi velocity", "method": {"name": "r²SCAN", "program": "The DFT code and BoltzTraP2 26.3.1", "known_error": "In our tests on 28 metals, its plasma frequencies missed the measured ones by 13% in the median and were mostly too high, most of all in the magnets Fe and FeSn, at 1.7 and 2.6 times the measured."}, "notes": ["BoltzTraP2 interpolated the bands from 210 irreducible k-points. The sums over the Fermi surface are at 300 K, without spin–orbit coupling. The plasma frequency is Drude's, unscreened. All electrons are taken to have one mean free path λ, which isn't calculated. Correlations that make electrons heavier are left out.", "These are the figures of the magnetic order that is given, and can change much with that order.", "The remaining notes are on the crystal's structure and ground state.", "r²SCAN can give a metal moments that are too large, or that the real one lacks, and can choose the wrong order."], "values": {"plasma_frequency_eV": 6.56, "rms_fermi_velocity_1e5_m_per_s": 3.96, "resistivity_times_mean_free_path_1e-16_ohm_m2": 6.15, "lowest_plasma_frequency_eV": 6.31, "highest_plasma_frequency_eV": 6.68, "resistivity_times_mean_free_path_along_best_axis_1e-16_ohm_m2": 6.04, "resistivity_times_mean_free_path_along_worst_axis_1e-16_ohm_m2": 6.21, "spin_polarisation_of_current_percent": 40}, "structure": {"cell": {"a": 7.509, "c": 3.529}, "sites": [["Ni", "8h", 0.3278, 0.3278, 0], ["Ni", "8i", 0.3384, 0, 0], ["Pd", "2a", 0, 0, 0]], "relaxed_in": "r²SCAN", "starting_structure": "a calculated one from the Alexandria database"}, "ground_state": {"method": "r²SCAN", "program": "dft", "energy_above_hull_meV_per_atom": 23, "magnetic_order": "ferromagnetic"}, "notes_on_the_results": {"notes": ["The plasma frequency is 6.68 eV in the ab plane and 6.31 along c, with a root mean square of 6.56.", "The resistivity times λ is 6.21 × 10⁻¹⁶ Ω m² in the ab plane and 6.04 along c, with a harmonic mean of 6.15.", "The mean plasma frequency is 5.49 eV for the majority spin and 3.58 eV for the minority spin, which add in squares. In these sums the two spins have 0.14 and 1.02 states per eV and atom, with root-mean-square velocities of 9.55 and 2.31 × 10⁵ m/s. With one relaxation time, the current's spin polarisation is 40%, in favour of the majority spin."]}, "run_times": {"this_property": ["r²SCAN single point with band energies, 3 runs (9 atoms, 1,029 k-points, spin-polarised): from 16 s (bands at 110 k-points) to 22 s (bands at 210 k-points) on 16 vCPUs (AMD EPYC), summing to 59 s.", "BoltzTraP2, band interpolation and Boltzmann transport, 2 runs (9 atoms, 20 bands): 43 s (110 irreducible k-points) and 53 s (210 irreducible k-points) on 4 vCPUs (Intel Xeon).", "Together these used 22 vCPU-minutes."]}}